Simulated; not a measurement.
{"formula": "FeGa3", "space_group": "P4_2/mnm", "property": "the elastic constants, and the bulk, shear and Young's moduli, in a hybrid", "method": {"name": "small strains in a hybrid, starting from the crystal as relaxed in r²SCAN0", "program": "dft", "run_in": "r²SCAN0", "as_run": ["The DFT code strained the relaxed crystal in r²SCAN0. Its stresses are corrected for a coarse k-mesh by runs of r²SCAN."], "in_general": "The crystal is strained slightly along each independent direction, in the hybrid that relaxed it and its own magnetic order. Each cell's atoms are relaxed on a coarse k-mesh, and r²SCAN's change of stress on a fine one corrects for that, except in a magnetic or correlated insulator, or where a strain nearly closes r²SCAN's gap. The moduli are Hill's means at 0 K. The DFT code relaxes the crystal and each strained cell's atoms, and gives the stresses. Our own scripts combine them and fit the constants."}, "notes": ["The DFT code strained the relaxed crystal in r²SCAN0. Its stresses are corrected for a coarse k-mesh by runs of r²SCAN."], "structure": {"cell": {"a": 6.142, "c": 6.413}, "sites": [["Fe", "4f", 0.157, 0.157, 0], ["Ga", "4c", 0, 0.5, 0], ["Ga", "8j", 0.3459, 0.3459, 0.2633]], "relaxed_in": "r²SCAN0", "starting_structure": "a measured one from the Crystallography Open Database"}, "values": {"bulk_modulus_in_GPa": 131, "shear_modulus_in_GPa": 88, "Young's_modulus_in_GPa": 215}, "notes_on_the_results": {"notes": ["Elastic constants in GPa (atoms relaxed under strains of about 1%, x along a and y in the plane of a and b): C₁₁ = 251, C₁₂ = 72.3, C₁₃ = 90.4, C₃₃ = 181, C₄₄ = 106, C₆₆ = 98.3.", "A polycrystal, by Hill's mean: bulk modulus 131 GPa, shear modulus 87.6 GPa, Young's modulus 215 GPa, Poisson's ratio 0.23.", "Held at the hybrid's lattice and not its own, and with its atoms relaxed, r²SCAN gives a bulk modulus of 133 GPa and a shear modulus of 80.2 GPa."]}, "run_times": {"this_calculation": ["r²SCAN relaxation in a fixed cell for the elastic constants, 5 runs (16 atoms, 200 k-points): from 19 s (4 steps) to 77 s (5 steps) on 16 vCPUs, summing to 3.9 min.", "r²SCAN0 relaxation in a fixed cell for the elastic constants, 4 runs (16 atoms, 3×3×3 k-mesh): from 1.8 min (3 steps) to 3.3 min (4 steps) on 16 vCPUs (AMD EPYC), summing to 11 min.", "r²SCAN single point for the elastic constants, 6 runs (16 atoms): from 7 s (3×3×3 k-mesh) to 37 s (200 k-points) on 4 vCPUs, summing to 94 s.", "r²SCAN single point for the elastic constants, 2 runs (16 atoms, 200 k-points): 9 to 15 s each on 16 vCPUs.", "Together these used 4.2 vCPU-hours."]}}